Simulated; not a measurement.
{"formula": "Hf2ZrMo", "space_group": "P4/mmm", "property": "electric field gradients and quadrupole couplings", "method": {"name": "r²SCAN", "program": "dft", "known_error": "In our tests on 74 crystals, 83 quadrupole couplings of various elements lay typically 10% from the measured ones, and within 25% four times in five, though small ones can be far off."}, "notes": ["The gradients are for atoms at rest. Vzz is the tensor's principal value of largest size. A coupling is the size of eQVzz/h, for the isotope's tabulated quadrupole moment Q (Stone, IAEA, INDC(NDS)-0833, 2021).", "Spin–orbit coupling is left out, which can move the gradients at and beside Hf. In our tests it moved some heavy elements' by next to nothing, and Bi's in Bi₂Se₃ by over half."], "caution": "Some of these results are doubtful; see the notes after them.", "values": {"sites": {"Hf": {"Vzz_1e21_V_per_m2": 7.92, "asymmetry": 0.0, "Vzz_axis": "along c (towards a neighbouring Hf)", "isotope": "177Hf", "quadrupole_coupling_size_MHz": 645, "highest_NQR_line_MHz": 138}, "Zr": {"Vzz_1e21_V_per_m2": -2.13, "asymmetry": 0.0, "isotope": "91Zr", "quadrupole_coupling_size_MHz": 9.06, "highest_NQR_line_MHz": 2.72}, "Mo": {"Vzz_1e21_V_per_m2": 6.31, "asymmetry": 0.0, "isotope": "95Mo", "quadrupole_coupling_size_MHz": 3.36, "highest_NQR_line_MHz": 1.01}}}, "structure": {"cell": {"a": 3.357, "c": 7.301}, "sites": [["Hf", "2g", 0, 0, 0.2871], ["Zr", "1c", 0.5, 0.5, 0], ["Mo", "1d", 0.5, 0.5, 0.5]], "relaxed_in": "r²SCAN", "starting_structure": "a calculated one from the Alexandria database"}, "ground_state": {"method": "r²SCAN", "program": "dft", "energy_above_hull_meV_per_atom": 99, "magnetic_order": "none"}, "notes_on_the_results": {"notes": ["At Zr and Mo, a coarser mesh of k-points may change the gradient by up to a quarter, or by 0.04 × 10²¹ V/m² where it is small."]}, "run_times": {"this_property": ["r²SCAN single point with electric field gradients (4 atoms, 12,500 k-points): 21 s on 16 vCPUs (AMD EPYC).", "r²SCAN single point with electric field gradients (4 atoms, 4,624 k-points): 31 s on 4 vCPUs (AMD EPYC).", "Together these used 7.7 vCPU-minutes."]}}